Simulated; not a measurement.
{"property": "adsorption energy", "adsorbate": "H", "adsorbate_name": "hydrogen atom", "adsorbate_formula": "H", "surface": "bare tetragonal SrTiO₃(001), TiO₂-ended", "series": ["Adsorption of single atoms on bare tetragonal SrTiO₃(001), TiO₂-ended, changing the element", "Adsorption of H on bare TiO₂ and SrTiO₃, changing the form and face"], "definition": "The energy of the slab with one adsorbate, less those of the relaxed clean slab and the free adsorbate, so that a negative one means binding. It has no zero-point, thermal or spin–orbit term.", "method": "Plane-wave PAW DFT, with a dipole correction and Gaussian smearing of 0.01 eV, extrapolated to none. r²SCAN+rVV10 relaxed the slabs at a cutoff of 570 eV with a shifted 2×2 mesh. rev-vdW-DF2, RPBE-D3 and HSE06-D3 are self-consistent single points on those structures, at 510 eV. D3 is the dftd3 library's, with zero damping for RPBE and Becke–Johnson damping for HSE06. The free adsorbate is in a box, at Γ. The DFT code's cutoffs are the middle of a smooth edge, and its single points have its search for lower electronic states. Its runs with the adsorbate are spin-polarised, with the total moment held. This state may have a partly filled band, so it and the clean slab also had single points with a shifted 4×4 mesh, with a free moment, which ended at 1.0 μB. Those move its energy in r²SCAN+rVV10 only by 0.03 eV (1% of the first value), and the first mesh's values are kept.", "slab": "The slab was cut from the bulk crystal, with 5 planes, of which the lowest 2 are held. Its back is bare and relaxed. Its cell has 24 Ti, 64 O and 16 Sr, and one adsorbate on one side, which is 0.83 per nm².", "search": "The learned potential PET-MAD with D3 proposed poses from 64 starts and 8 further moves. DFT took a few steps in 8 trials, and went on to relax 3. The search didn't look for reactions with the surface or for sites beneath it, which may lie lower. Starts were put in contact, so a barrier may lie between the gas and a structure here.", "known_errors": "Against 25 measured energies of small molecules on bare MgO, TiO₂ and ZnO, r²SCAN+rVV10 passed our check. It missed them by 0.12 eV on average (20% of their mean), always binding too strongly, and changes between like cases by 0.08 eV (23%). The other methods' errors in the energies were 9% in rev-vdW-DF2, 17% in RPBE-D3, 24% in HSE06-D3 and 19% in ωB97M-V. None of those adsorbates was a radical or a reactive fragment, so this case counts as unchecked. In 76 adsorptions of molecules on silicon and, less often, its oxide and nitride, mostly weak ones, the mean differences from our values corrected to CCSD(T) were 8% (0.05 eV) for r²SCAN+rVV10, 10% for rev-vdW-DF2, 12% for ωB97M-V, 15% for RPBE-D3 and 17% for HSE06-D3. In 70 random cases, two searches that were at least as thorough as this one differed by over 0.05 eV in five (by up to 1.2 eV, or about 50%), and in a sixth only one of them found a minimum with the molecule whole. So a lower structure is missed in a few per cent or more. In 25 cases, 1.3 to 2 times the area moved the energy by 0.02 eV on average (1%), and 0.19 at most. In 27 cases on nine crystalline faces, a slab half as thick again moved it by 0.01 eV on average (1%) and 0.08 at most, but on rutile TiO₂(110) the thickness moved it by up to 0.3 eV (12%).", "notes": ["This slab is the plain cut of the crystal's low-temperature form, and leaves out any reconstruction of the real face.", "Relaxed again without the adsorbate, the slab ended 0.02 eV below its first form in r²SCAN+rVV10, and the energies count from that lower one."], "doubts": ["Some of these results are doubtful; see the notes after them."], "adsorption_energy_eV": {"r²SCAN+rVV10": -2.73, "rev-vdW-DF2": -2.84, "RPBE-D3": -2.75, "HSE06-D3": -2.47}, "agreement": "The 4 functionals agree on the sign. They span 0.37 eV, or 14% of r²SCAN+rVV10's value.", "the_same_from_half_of_H2_eV": {"r²SCAN+rVV10": -0.4, "rev-vdW-DF2": -0.41, "RPBE-D3": -0.46, "HSE06-D3": -0.2}, "in_r²SCAN+rVV10": {"geometry": {"about": "A bond here is a distance within 0.4 Å of the sum of two covalent radii, or 0.3 Å with H.", "binding": "It is bonded to 1 O of the surface.", "bonds_to_the_surface": {"adsorbate H to surface O (which had bonds to 2 Sr and 2 Ti)": {"ang": [0.97], "bond_index_ICOBI": [0.78]}}, "height_of_its_lowest_H_over_the_outermost_O_and_Ti_ang": 0.77, "largest_move_in_the_slab_but_for_H_ang": {"O": 0.52}, "shortest_distance_to_its_periodic_images_ang": 11.0}, "parts_of_the_energy_eV": {"straining_the_slab": 1.47, "joining_the_two_in_those_shapes": -4.2}, "rVV10's_term_within_the_whole_eV": -0.03, "bader_charges_e": {"net_on_the_adsorbate's_atoms": 0.59, "at_its_closest_bonds_before_and_after": {"surface O (which had bonds to 2 Sr and 2 Ti)": [-1.25, -1.3]}}, "shift_of_the_vacuum_level_on_adsorption_eV": -0.2, "moments_muB": {"free_adsorbate": 1.0, "clean_slab": 0.0, "slab_with_the_adsorbate": 1.0, "of_which_on_the_adsorbate_by_hirshfeld": 0.0, "largest_on_an_atom_of_the_slab": {"Ti": 0.07}}, "vibrations": {"about": "Harmonic and unscaled. The slab is fixed. Modes against the surface are rough, and those under 100 cm⁻¹ aren't listed.", "adsorbed_per_cm": [3582, 840, 734], "change_of_zero_point_energy_on_adsorption_eV": 0.32}, "structure": {"about": "In Å, from the slab's nearest atom, with z along the outward normal.", "cell_ang": [[11.005, 0.0, 0.0], [0.0, 11.005, 0.0], [0.0, 0.0, 25.0]], "adsorbate": ["H -0.66 0.65 0.30"], "nearest_atoms_of_the_slab": ["O 0.00 0.00 0.00", "O -2.62 -0.13 -0.42", "O 0.13 2.63 -0.41", "Ti 1.64 1.25 -0.53", "Ti -1.26 -1.66 -0.53", "Sr -1.25 1.20 -2.38", "O -2.60 2.62 -0.46", "O 1.42 1.15 -2.34", "O -1.16 -1.43 -2.35", "Ti -1.23 3.89 -0.54", "Ti -3.99 1.13 -0.54", "O 0.17 -2.80 -0.45", "O 2.80 -0.17 -0.45"]}}, "orbital_levels_from_the_vacuum_eV": {"about": "A thin slab's edges differ from a thick crystal's, and may be those of either face. An empty level within 1.2 eV of the vacuum is left out.", "r²SCAN+rVV10": {"free_adsorbate": {"highest_filled": -7.98}, "clean_slab_on_the_mesh": {"highest_filled": -5.65, "lowest_empty": -3.76}, "with_the_adsorbate_on_the_mesh": {"highest_filled": -3.68, "lowest_empty": -3.6, "shares_of_those_on_the_adsorbate": [0.0, 0.0]}}, "HSE06": {"free_adsorbate": {"highest_filled": -8.71}, "clean_slab_on_the_mesh": {"highest_filled": -6.32, "lowest_empty": -3.27}, "with_the_adsorbate_on_the_mesh": {"highest_filled": -3.31, "lowest_empty": -3.16, "shares_of_those_on_the_adsorbate": [0.0, 0.0]}}}, "notes_on_the_results": {"doubts": ["In HSE06, the DFT code gave the warning gap_may_close for the slab with the adsorbate.", "Its unpaired spin is spread over the slab in r²SCAN+rVV10. A self-trapped state, which could be lower, above all in a hybrid, wasn't searched for.", "With the adsorbate the slab has little or no gap in r²SCAN+rVV10, so the energy may depend more than usual on the cell, the mesh and the functional."]}, "runs_below": "They are those on the slab with its adsorbate, and any that ran out of memory. The references' had like inputs, and are left out with their warnings. The first steps were stopped after six on purpose, which the DFT code can call a failure.", "run_times": ["search for poses with the learned potential PET-MAD-S 1.6.0 and D3 (105 atoms): 509 s on 16 vCPUs (Intel Xeon).", "r²SCAN+rVV10 first steps from several poses in the DFT code, 2 runs (105 atoms): 1,077 to 1,093 s each on 8 vCPUs (AMD EPYC).", "r²SCAN+rVV10 relaxation, 3 runs (105 atoms): 244 to 1,367 s each on 8 vCPUs (AMD EPYC, Intel Xeon).", "r²SCAN+rVV10 forces at displaced structures, for vibrations, in the DFT code (105 atoms): 798 s on 8 vCPUs (AMD EPYC).", "r²SCAN+rVV10 single point (105 atoms): 780 s on 16 vCPUs (Intel Xeon).", "rev-vdW-DF2 and RPBE single points (105 atoms): 432 s on 16 vCPUs (AMD EPYC).", "run in the DFT code that needed more memory: 1,792 s on 16 vCPUs (Intel Xeon).", "HSE06 single point (105 atoms): 1,535 s on 32 vCPUs (AMD EPYC).", "run in the DFT code that needed more memory, 2 runs: 475 to 608 s each on 8 vCPUs (AMD EPYC).", "r²SCAN+rVV10 single point (105 atoms): 480 s on 32 vCPUs (AMD EPYC)."]}